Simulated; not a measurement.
{"formula": "Bi2Si2O7", "space_group": "C2/m", "property": "dielectric response", "method": {"name": "r²SCAN perturbation theory, at 0 K", "program": "dft", "known_error": "In our tests of r²SCAN on salts of Pb or Bi, without spin–orbit coupling, the static permittivity was typically 17% from the measured one and up to 68% (12 crystals), and no electronic permittivity under 10 was compared with a measurement."}, "notes": ["The indices and the reflectance, at normal incidence, hold well below the gap and above the vibrations, and the polarisability is by Clausius and Mossotti's relation. A single permittivity is a mean over directions, and the single index and the reflectance follow from the mean electronic permittivity. The principal indices are listed lowest first, and the birefringence is their spread.", "Tensors have x along a and y in the plane of a and b, and a Born tensor is that of the atom at its site's listed position, with a row for each direction of the field. An element's sites are numbered in the structure's order.", "The listed frequencies are harmonic, at Γ and transverse, with each degenerate set given once. Stability away from Γ wasn't calculated.", "The remaining notes are on the crystal's structure and ground state.", "With spin–orbit coupling a gap in r²SCAN is usually too narrow, so it needn't be nearer the real one than the gap without."], "structure": {"cell": {"a": 7.093, "b": 9.271, "c": 4.714, "beta": 99.98}, "sites": [["Bi", "4g", 0, 0.306, 0], ["Si", "4i", 0.2185, 0, 0.4285], ["O", "2c", 0, 0, 0.5], ["O", "4i", 0.3692, 0, 0.7355], ["O", "8j", 0.2503, 0.1455, 0.251]], "relaxed_in": "r²SCAN", "starting_structure": "a calculated one, made by putting other elements into a structure from the Materials Project or the Crystallography Open Database and relaxing it with the learned potential PET-OMat"}, "values": {"static_permittivity": 17.8, "electronic_permittivity": 3.97, "ionic_permittivity": 13.8, "refractive_index": 1.99, "principal_refractive_indices": [1.909, 2.015, 2.054], "birefringence": 0.144, "reflectance_below_the_gap": 0.11, "electronic_polarisability_Å3_per_formula_unit": 18.1, "static_permittivity_tensor": [[25.6, 0, 0.2], [0, 16.9, 0], [0.2, 0, 10.9]], "electronic_permittivity_tensor": [[4.22, 0, 0.03], [0, 4.06, 0], [0.03, 0, 3.65]], "born_charges_e": [{"site": "Bi", "mean": 4.43, "tensor": [[5.31, 0, -0.03], [0, 4.59, 0], [0.1, 0, 3.38]]}, {"site": "Si", "mean": 3.76, "tensor": [[3.51, 0, 0.1], [0, 3.58, 0], [-0.1, 0, 4.18]]}, {"site": "O1", "mean": -2.28, "tensor": [[-3.91, 0, 0.67], [0, -1.34, 0], [0.67, 0, -1.58]]}, {"site": "O2", "mean": -2.42, "tensor": [[-1.69, 0, -0.99], [0, -2.78, 0], [-0.94, 0, -2.79]]}, {"site": "O3", "mean": -2.31, "tensor": [[-2.59, 0.04, 0.29], [0.36, -2.36, 1.03], [0.31, 1.04, -1.99]]}], "infrared_active_frequencies_cm-1": [122, 131, 152, 176, 186, 203, 353, 432, 465, 487, 519, 827, 834, 896, 1050], "permittivity_that_each_adds": [0.01, 5.2, 0.96, 3.22, 1.83, 0.53, 0.02, 0.56, 0.23, 0.09, 0.15, 0.23, 0.4, 0.29, 0.11], "other_optical_frequencies_cm-1": [59, 125, 125, 161, 172, 196, 329, 369, 377, 449, 494, 635, 857, 879, 919], "highest_polar_longitudinal_frequency_cm-1": 1107}, "ground_state": {"method": "r²SCAN", "program": "dft", "energy_above_hull_meV_per_atom": 53, "magnetic_order": "none"}, "notes_on_the_results": {"notes": ["Of the 13.8 that the ions add to the mean permittivity, 5.20 comes from the vibration at 131 cm⁻¹ (kinetic energy 60% O, 20% Si and 20% Bi), 3.22 from that at 176 cm⁻¹ (67% O, 19% Bi and 14% Si) and 1.83 from that at 186 cm⁻¹ (65% O and 26% Bi). The polar vibrations' mean frequency, weighted by what each adds and taken over inverse squares, is 163 cm⁻¹.", "The lowest optical vibration's kinetic energy is 95% Bi, and the highest one's 87% O and 13% Si.", "The structure's symmetry forbids piezoelectricity.", "The remaining notes are on the crystal's structure and ground state.", "Without spin–orbit coupling, a wide gap in r²SCAN of an oxide of Bi is typically within about 10% of the measured edge of absorption."]}, "run_times": {"this_property": ["r²SCAN DFPT Γ-point phonons, permittivity and Born charges with their ground state (11 atoms, 96 k-points, further k-points of its own for the field's response): 25 s on 16 vCPUs (AMD EPYC)."]}}